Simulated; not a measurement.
{"formula": "CuGaTiSe3", "space_group": "Cmcm", "property": "optical response and colour of a metal", "method": {"name": "r²SCAN", "program": "dft", "known_error": "In our tests on 21 metals, its reflectance near 633 nm missed the measured one by 4 percentage points in the median, but by 19 to 28 in copper, TiN and AuAl₂, and in an earlier test by 38 in VN."}, "notes": ["The spectrum is that of independent particles, without local fields or spin–orbit coupling. The free electrons' damping isn't calculated, but taken as 0.1 eV. The transitions between bands are smeared by 0.1 eV, and their lifetimes, which would smooth peaks and dips, are left out.", "A reflectance is a flat surface's at normal incidence, and the colour is that of its mirror reflection in daylight. They and ε are means over polarisations. The film is free-standing and has that mean ε, and the sunlight is AM1.5G. The sphere is far smaller than the wavelength, and a value for a range is a mean over photon energy.", "The remaining notes are on the crystal's structure and ground state.", "r²SCAN puts Cu's and Ag's filled d levels too high, so such a compound's gap is typically 0.6 to 1.1 eV too narrow, and can close."], "caution": "Some of these results are doubtful; see the notes after them.", "structure": {"cell": {"a": 3.686, "b": 13.524, "c": 9.799}, "sites": [["Ga", "4c", 0, 0.242, 0.25], ["Cu", "4c", 0, 0.5349, 0.25], ["Ti", "4a", 0, 0, 0], ["Se", "4c", 0, 0.923, 0.25], ["Se", "8f", 0, 0.3685, 0.5495]], "relaxed_in": "r²SCAN", "starting_structure": "a guess, made by putting other elements into a known structure and scaling its cell"}, "values": {"unscreened_plasma_energy_of_free_electrons_eV": null, "polarisation_of_plasmon_and_onset": "none, as they are those of the mean ε", "lowest_plasmon_eV": null, "interband_onset_eV": null, "reflectance_percent": {"450 nm": 38, "550 nm": 45, "633 nm": 45, "650 nm": 45}, "permittivity_at_633_nm": {"ε1": 7.0, "ε2": 14}, "interband_ε2": {"0.5 eV": 14, "0.75 eV": 13, "1 eV": 12, "1.25 eV": 19, "1.5 eV": 18, "2 eV": 14, "3 eV": 10, "5 eV": 11}, "colour_CIELAB": {"L*": 72, "a*": -1, "b*": 7, "C*": 7}, "sunlight_absorbed_by_an_opaque_piece_percent": 56, "daylight_through_a_10_nm_film_percent": 34, "width_of_hyperbolic_range_eV": 0.0, "absorption_of_a_small_sphere_in_water_um2_per_um3": {"400 to 700 nm": 14, "700 to 1350 nm": 3.9}, "mean_interband_ε2_from_800_to_2500_nm": 15}, "ground_state": {"method": "r²SCAN", "program": "dft", "energy_above_hull_meV_per_atom": 168, "magnetic_order": "none"}, "notes_on_the_results": {"notes": ["In this method it is a semimetal, whose few free carriers depend on how the Fermi level is smeared. Their plasma energy comes out about 0.6 eV (0.9 along a, 0.2 along b and 0.5 along c), which is too rough to count as a value, and the plasmon gets none either.", "Up to 8 eV, the mean ε₂ of the transitions between bands has a local peak of 22 at 1.4 eV. It is already over 1 at 0.3 eV, the lowest energy that is looked at, so no onset is given.", "At 633 nm, by axis, ε is 11 + 13i along a, 11 + 11i along b and −1.3 + 19i along c. Depending on the polarisation, it reflects 41% along a, 39% along b and 54% along c, a contrast of 15 points.", "The absorption of a small sphere of it in water has no strong, clear peak between 0.5 and 5 eV, but rises to 45 μm² per μm³ by 5 eV. The sphere's plasmon needs ε₁ near −3.5 and a small ε₂.", "From 1.80 eV to 2.43 eV, ε₁ is negative for one polarisation and positive for another, and that is the widest of several such stretches. But to count as hyperbolic it has to be larger in size than ε₂ in both, and no such range is 0.05 eV wide. Within that stretch it comes nearest at 2.24 eV, where ε is 10 + 14i along a, 12 + 9.6i along b and −5.1 + 10i along c."]}, "run_times": {"this_property": ["r²SCAN single point with independent-particle optics (12 atoms, 288 k-points, 144-point k-mesh for the optics, 172 bands, k·p interpolation between the k-points): 2.6 min on 4 vCPUs (AMD EPYC)."]}}